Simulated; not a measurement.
{"formula": "Fe3(AsO4)2(O2)4", "space_group": "P1", "property": "magnetic ordering temperature, exchange couplings and magnons", "method": {"name": "r²SCAN+U (U = 2.5 eV on Fe) fit to collinear orders' energies, with a classical Monte Carlo", "program": "The DFT code and UppASD 6.0.2", "known_error": "On oxides and fluorides with a U it was mostly too low, and came within a quarter of the measured ordering temperature for 7 of 9 in our first test but only 1 of 11 in a second, where it gave 0.1 to 2 times the measured one, and it was far too high for a ferromagnetic iodide."}, "notes": ["These values belong to the calculated collinear order, which may well not be the real one, and another order would have others.", "The couplings are from the energies of collinear orders, with the relaxed crystal held. 45 runs were made, in cells of up to 42 atoms. The k-meshes have 18 to 40 points.", "The Curie–Weiss temperature is much rougher than an ordering temperature, and can have the wrong sign where couplings compete.", "With a U the couplings and magnons may still be too strong. Classical spins order too low, which can hide that in the temperature.", "An element's sites are numbered as they come in the structure.", "The remaining notes are on the crystal's structure and ground state.", "In our tests on oxides, the gap in r²SCAN with a U missed measured ones by 0.5 eV on average, and was about as often too wide as too narrow.", "r²SCAN+U can choose the wrong magnetic order, or give one to a crystal that really has none."], "caution": "Some of these results are doubtful; see the notes after them.", "values": {"curie_temperature_K": null}, "structure": {"cell": {"a": 4.722, "b": 7.942, "c": 8.072, "alpha": 81.39, "beta": 77.02, "gamma": 75.25}, "sites": [["Fe", "1a", 0, 0, 0], ["Fe", "1a", 0.2308, 0.6983, 0.7794], ["Fe", "1a", 0.6876, 0.3499, 0.3894], ["As", "1a", 0.5762, 0.0094, 0.7068], ["As", "1a", 0.6542, 0.689, 0.0718], ["O", "1a", 0.0082, 0.4204, 0.4772], ["O", "1a", 0.0719, 0.7968, 0.43], ["O", "1a", 0.1551, 0.325, 0.3554], ["O", "1a", 0.1662, 0.914, 0.3408], ["O", "1a", 0.3072, 0.1093, 0.8597], ["O", "1a", 0.3305, 0.7623, 0.9924], ["O", "1a", 0.4133, 0.5063, 0.6133], ["O", "1a", 0.5024, 0.8354, 0.6437], ["O", "1a", 0.5312, 0.4589, 0.7499], ["O", "1a", 0.5759, 0.549, 0.2426], ["O", "1a", 0.648, 0.1487, 0.5347], ["O", "1a", 0.6874, 0.2359, 0.0393], ["O", "1a", 0.731, 0.8618, 0.1357], ["O", "1a", 0.832, 0.1918, 0.1663], ["O", "1a", 0.9003, 0.9371, 0.7865], ["O", "1a", 0.9218, 0.5893, 0.9184]], "relaxed_in": "r²SCAN+U (U = 2.5 eV on Fe)", "starting_structure": "a calculated one from the Alexandria database"}, "ground_state": {"method": "r²SCAN+U", "program": "dft", "energy_above_hull_meV_per_atom": 139, "magnetic_order": "ferrimagnetic", "kind_of_order_is_decided_in_this_method": false}, "notes_on_the_results": {"notes": ["The fit is too poor for any of the figures below to be given as a value. Such a misfit comes from couplings of more than two spins, from orbitals that are filled differently in different orders, or from longer couplings than could be fitted.", "They are fitted to E = −Σ J e·e over pairs of unit vectors, so a positive J favours parallel spins. There are 8 couplings, out to 5.6 Å, which take in those of longer bonds. Of the couplings, 6 are too small to tell from none, and taken as none. The fit misses the energies by 75 meV per spin, where those energies span 340 meV per spin. The spins are Fe3 4.5, Fe1 5.7 and Fe2 5.2 μB, by the orders' net moments.", "The chief couplings in meV, each with the first atom's number of such neighbours and how their spins lie: Fe3–Fe2 −80.9 (1 at 4.33 Å, opposed); Fe3–Fe3 −141.4 (2 at 4.72 Å, parallel).", "All of one atom's couplings add up to: Fe3 −202, Fe1 0.00, Fe2 +80.9 meV. In such a sum each counts as positive where it favours this order. In the model, parallel spins lie 54 meV per spin above this order, with the structure held.", "Cooled in UppASD, the model ends in a spiral or canted state, 94 meV per spin below this order. In that state the Fe3–Fe3 pairs at 4.72 Å that are parallel in this order have a mean cosine of −1.00. The gain is under twice what the fit misses its own energies by, so it doesn't show which state is really lower.", "In a classical Monte Carlo (UppASD) it is disordered even at a twenty-fifth of the 1180 K of mean field, so no ordering temperature or magnons are given. Its couplings of over a twentieth of the strongest join the spins only into chains. The Curie–Weiss temperature is −464 K for these classical spins. In a ferrimagnet the Curie–Weiss temperature describes only the susceptibility far above the transition, and says little about the transition itself.", "With the same couplings, quantum spins that all had one S would have mean-field and Curie–Weiss temperatures (S + 1)/S times as large as these classical ones. But the model's moments differ in size, and if the real spins do too, no such factor holds.", "The remaining notes are on the crystal's structure and ground state.", "The crystal's relaxation began in space group P-1 with 21 atoms in the primitive cell, and didn't keep that symmetry.", "The crystal holds O₂ or O₃ units that are hardly reduced. They gain from oxygen's fitted energy without having reacted, so it looks more stable than it is.", "The magnetic order is undecided, since the order that was lowest in rougher runs has no final run on this structure.", "The pattern of the opposed spins is in doubt, since the order that was lowest in rougher runs seems to lack a change of structure by which the ground state gained."]}, "run_times": {"this_property": ["r²SCAN+U single point, 45 runs (spin-polarised): from 13 s (21 atoms, 40 k-points) to 1.7 min (42 atoms, 20 k-points) on 16 vCPUs, summing to 27 min.", "UppASD, classical Heisenberg Monte Carlo temperature scan with the model's ground state (3 spins and 2 couplings per cell, supercells of some thousands of spins): 13 s on 16 vCPUs (Intel Xeon).", "Together these used 7.2 vCPU-hours."]}}